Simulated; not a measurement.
{"pair": "Zr–Pt", "atomic_numbers": [40, 78], "series": ["Short-range repulsion between Zr and another atom", "Short-range repulsion between Pt and another atom"], "about": "The energy of two neutral atoms as they're pushed together, over that of the separate atoms in the same method. It sets how an ion scatters and slows in plasma etching, sputtering and implantation. Each value is that of the lowest electronic state found with the nuclei at rest. A real collision can be too fast to stay in that state, and can eject electrons, and in a solid the neighbours change the last few eV.", "method": "All-electron calculations in PySCF, spin-unrestricted, with scalar relativity (spin-free X2C), Gaussian nuclei, density fitting and no spin–orbit coupling. The basis is Dyall's uncontracted all-electron triple-zeta one, to which we added even-tempered diffuse functions, and d and f functions in its gaps. It has no counterpoise correction. Of the functionals, r²SCAN is the main one, and only ωB97M-V has a term for dispersion.", "search": "At each distance r²SCAN searched the spins and the numbers of filled σ, π, δ and φ orbitals, in the like double-zeta basis, with real orbitals and the symmetry C2v. It moved one electron at a time, tried the neighbouring distances' configurations and orbitals, and tried opposite spins on the two atoms. The other methods ranked up to twelve of its configurations within 2 eV of its lowest, in that basis. Its own lowest few and each of theirs were then run in the triple-zeta basis, where each method gives its lowest. They all start from r²SCAN's orbitals, so they can miss a state that it puts higher or lacks, as where Hartree–Fock would part the two spins further, or slide into another of the same symmetry. No solution's stability was tested, so one may be a saddle point, and too high. For each free atom, up to eight within 2 eV were run in every method. A d-block atom was also run from every high-spin filling of its s and d orbitals, and of their hybrids. Under about 100 eV, Hartree–Fock then made a like search of its own for the pair, and gives the lower of its two results. MP2 and CCSD(T) weren't run on that search's states.", "correlated_methods": "CCSD(T) is unrestricted MP2 in the triple-zeta basis, plus the difference between CCSD(T) and MP2 in the double-zeta one, without its highest empty orbitals. For the pair it's the lowest over the configurations that are lowest in r²SCAN, ωB97M-V or MP2. A run with an amplitude over 0.6 has broken down, and isn't counted, for the pair or for an atom. CCSD(T) also needs the same Hartree–Fock determinant in both bases. So under 100 eV it isn't given where a jump in the difference between their MP2 correlation energies suggests otherwise, as at about 0.2% of points. MP2 and CCSD(T) correlate the outer 20 of the 118 electrons, and are given only at distances where a gap still lies between those and the rest. In MP2 tests of four heavy pairs that freeze shallow shells, that raised the repulsion by up to 4% at 20 to 110 eV, and by up to 16% at a few eV.", "formulas": "ZBL, Kr–C and Molière aren't calculations of this pair. They're the general screened Coulomb formulas that simulators of sputtering and implantation use, with the last two on Firsov's screening length, as in SDTrimSP's manual (Mutzke et al., report IPP 2019-02).", "numerical_checks": "A sample of 89 pairs was searched again, about twice as widely. Atoms with open d shells are the hardest to search, and there is one such atom in 39 of those pairs, and two in 14. Of the sample's 1845 distances, the second search was over 0.05 eV lower at 5 (at worst by 0.08 eV, for Mg–La at 2.2 Å, or 4% of its energy of 2.11 eV), and the first at 4 (at worst by 0.12 eV, for Br–Zr at 2 Å, or 7.1% of its energy of -1.67 eV). At 24 test geometries of 12 pairs, a much finer grid, exact integrals on the same density, and dropping fewer nearly dependent functions each moved r²SCAN's repulsion by at most 0.004 eV, and at most 0.7%.", "lab_check": "This sort of pair hasn't been checked against measurements, which we have only for pairs of noble gases. Pairs of noble gases missed our check against 26 curves of 14 pairs, which were fitted to the scattering of fast beams between 1954 and 1974, and mostly come from one review (Leonas, Sov. Phys. Usp. 15, 266 (1973)). At the middles of those curves, from 0.4 to 78 eV, r²SCAN's closest approach is off by a mean 5.4% (the mark was 5%, the signed mean is +3.7% and the worst 13%), CCSD(T)'s by 5.4% and the ZBL formula's by 9.7%. In its changes between pairs, of a mean 0.61 Å, r²SCAN is off by 21% (the mark was a third), with the right sign in 219 of the 222 over 0.1 Å.", "doubts": ["CCSD(T) puts the free Zr atom's configuration that is lowest in r²SCAN 0.7 eV over another. So the two methods' curves end in unlike atoms, and r²SCAN's last few eV are less sure, as are the formulas' errors against them.", "All the methods lack spin–orbit coupling, which is strong in Pt. In rough tests of six pairs with W, Pt, Pb or Bi (smeared r²SCAN without spin, in the double-zeta basis), it raised the repulsion by 8 to 48% at 2 to 5 eV, and moved it by up to 5% near 35 eV, and by at most 0.6% over 200 eV. So the last few eV are probably too low, and the free atom's spin needn't be the real one's.", "Some of these results are doubtful; see the notes after them."], "free_atoms_in_r²SCAN": {"Zr": {"spin": 4, "highest_filled_level_eV": -3.19, "spin_in_other_methods": {"LDA": 2, "ωB97M-V": 2, "Hartree–Fock": 2, "MP2": 2, "CCSD(T)": 2}}, "Pt": {"spin": 2, "highest_filled_level_eV": -5.54}}, "energies_eV": [{"distance_Å": 0.35, "r²SCAN": 10491.9, "LDA": 10467.2, "PBE0": 10486.3, "ωB97M-V": 10491.7, "Hartree–Fock": 10507.0, "MP2": 10501.9, "CCSD(T)": 10503.0, "ZBL": 11389.1, "Kr–C": 10178.3, "Molière": 11678.1}, {"distance_Å": 0.4, "r²SCAN": 7216.1, "LDA": 7195.0, "PBE0": 7211.1, "ωB97M-V": 7215.6, "Hartree–Fock": 7228.6, "ZBL": 7822.8, "Kr–C": 6919.6, "Molière": 8305.7}, {"distance_Å": 0.45, "r²SCAN": 5049.9, "LDA": 5032.9, "PBE0": 5045.7, "ωB97M-V": 5049.5, "Hartree–Fock": 5058.2, "ZBL": 5526.1, "Kr–C": 4832.8, "Molière": 6030.5}, {"distance_Å": 0.5, "r²SCAN": 3575.5, "LDA": 3562.1, "PBE0": 3572.2, "ωB97M-V": 3575.1, "Hartree–Fock": 3580.1, "ZBL": 3993.3, "Kr–C": 3451.4, "Molière": 4445.5}, {"distance_Å": 0.6, "r²SCAN": 1923.6, "LDA": 1914.1, "PBE0": 1921.8, "ωB97M-V": 1923.7, "Hartree–Fock": 1928.0, "ZBL": 2197.9, "Kr–C": 1856.0, "Molière": 2495.2}, {"distance_Å": 0.7, "r²SCAN": 1112.9, "LDA": 1105.3, "PBE0": 1111.7, "ωB97M-V": 1113.1, "Hartree–Fock": 1117.2, "ZBL": 1275.3, "Kr–C": 1052.5, "Molière": 1443.6}, {"distance_Å": 0.8, "r²SCAN": 660.2, "LDA": 654.1, "PBE0": 659.3, "ωB97M-V": 660.5, "Hartree–Fock": 664.8, "MP2": 660.9, "CCSD(T)": 662.1, "ZBL": 769.7, "Kr–C": 620.0, "Molière": 853.1}, {"distance_Å": 0.9, "r²SCAN": 394.2, "LDA": 389.5, "PBE0": 393.6, "ωB97M-V": 394.5, "Hartree–Fock": 398.1, "MP2": 394.4, "CCSD(T)": 395.6, "ZBL": 479.4, "Kr–C": 375.3, "Molière": 512.3}, {"distance_Å": 1.0, "r²SCAN": 237.8, "LDA": 234.1, "PBE0": 237.4, "ωB97M-V": 238.2, "Hartree–Fock": 241.3, "MP2": 237.6, "CCSD(T)": 238.8, "ZBL": 306.6, "Kr–C": 231.8, "Molière": 311.5}, {"distance_Å": 1.1, "r²SCAN": 144.9, "LDA": 141.7, "PBE0": 144.6, "ωB97M-V": 145.3, "Hartree–Fock": 148.2, "MP2": 144.3, "CCSD(T)": 145.6, "ZBL": 200.6, "Kr–C": 145.3, "Molière": 191.3}, {"distance_Å": 1.2, "r²SCAN": 88.38, "LDA": 85.58, "PBE0": 88.24, "ωB97M-V": 88.85, "Hartree–Fock": 91.89, "MP2": 87.52, "CCSD(T)": 88.99, "ZBL": 134.1, "Kr–C": 92.11, "Molière": 118.5}, {"distance_Å": 1.3, "r²SCAN": 53.44, "LDA": 50.71, "PBE0": 53.36, "ωB97M-V": 53.93, "Hartree–Fock": 57.08, "MP2": 52.29, "CCSD(T)": 53.93, "ZBL": 91.27, "Kr–C": 58.92, "Molière": 73.88}, {"distance_Å": 1.4, "r²SCAN": 31.3, "LDA": 28.77, "PBE0": 31.32, "ωB97M-V": 31.95, "Hartree–Fock": 35.25, "MP2": 30.03, "CCSD(T)": 31.8, "ZBL": 63.22, "Kr–C": 37.96, "Molière": 46.35}, {"distance_Å": 1.5, "r²SCAN": 17.05, "LDA": 14.74, "PBE0": 17.17, "ωB97M-V": 17.9, "Hartree–Fock": 21.22, "MP2": 15.99, "CCSD(T)": 17.72, "ZBL": 44.47, "Kr–C": 24.6, "Molière": 29.22}, {"distance_Å": 1.6, "r²SCAN": 8.041, "LDA": 5.85, "PBE0": 8.258, "ωB97M-V": 8.994, "Hartree–Fock": 12.41, "MP2": 7.014, "CCSD(T)": 8.684, "ZBL": 31.72, "Kr–C": 16.02, "Molière": 18.51}, {"distance_Å": 1.8, "r²SCAN": -1.175, "LDA": -3.159, "PBE0": -0.821, "ωB97M-V": -0.057, "Hartree–Fock": 3.414, "MP2": -2.36, "CCSD(T)": -0.614, "ZBL": 16.73, "Kr–C": 6.881, "Molière": 7.509}, {"distance_Å": 2.0, "r²SCAN": -4.584, "LDA": -6.396, "PBE0": -4.161, "ωB97M-V": -3.392, "Hartree–Fock": -0.011, "MP2": -5.679, "CCSD(T)": -4.133, "ZBL": 9.172, "Kr–C": 2.993, "Molière": 3.085}], "closest_approach": {"about": "The turning point of a head-on collision with that energy in the centre-of-mass frame, by interpolating each method's energies.", "values": [{"energy_eV": 1, "distance_Å": {"r²SCAN": 1.731, "LDA": 1.683, "PBE0": 1.74, "ωB97M-V": 1.763, "Hartree–Fock": 1.878, "MP2": 1.704, "CCSD(T)": 1.748, "ZBL": 2.815, "Kr–C": 2.267, "Molière": 2.256}, "formulas'_errors_in_%_of_r²SCAN's_distance": {"ZBL": 62.6, "Kr–C": 30.9, "Molière": 30.3}, "of_the_methods_but_Hartree–Fock": {"spread_in_%_of_r²SCAN's_distance": 4.6, "against_ZBL": "all stop the atoms closer together"}}, {"energy_eV": 3, "distance_Å": {"r²SCAN": 1.685, "LDA": 1.645, "PBE0": 1.691, "ωB97M-V": 1.708, "Hartree–Fock": 1.812, "MP2": 1.664, "CCSD(T)": 1.698, "ZBL": 2.398, "Kr–C": 1.999, "Molière": 2.006}, "formulas'_errors_in_%_of_r²SCAN's_distance": {"ZBL": 42.3, "Kr–C": 18.6, "Molière": 19.1}, "of_the_methods_but_Hartree–Fock": {"spread_in_%_of_r²SCAN's_distance": 3.7, "against_ZBL": "all stop the atoms closer together"}}, {"energy_eV": 10, "distance_Å": {"r²SCAN": 1.574, "LDA": 1.547, "PBE0": 1.576, "ωB97M-V": 1.586, "Hartree–Fock": 1.639, "MP2": 1.561, "CCSD(T)": 1.582, "ZBL": 1.971, "Kr–C": 1.711, "Molière": 1.736}, "formulas'_errors_in_%_of_r²SCAN's_distance": {"ZBL": 25.2, "Kr–C": 8.7, "Molière": 10.3}, "of_the_methods_but_Hartree–Fock": {"spread_in_%_of_r²SCAN's_distance": 2.5, "against_ZBL": "all stop the atoms closer together"}}, {"energy_eV": 30, "distance_Å": {"r²SCAN": 1.408, "LDA": 1.393, "PBE0": 1.408, "ωB97M-V": 1.411, "Hartree–Fock": 1.432, "MP2": 1.4, "CCSD(T)": 1.411, "ZBL": 1.617, "Kr–C": 1.454, "Molière": 1.494}, "formulas'_errors_in_%_of_r²SCAN's_distance": {"ZBL": 14.9, "Kr–C": 3.3, "Molière": 6.2}, "of_the_methods_but_Hartree–Fock": {"spread_in_%_of_r²SCAN's_distance": 1.3, "against_ZBL": "all stop the atoms closer together"}}, {"energy_eV": 100, "distance_Å": {"r²SCAN": 1.175, "LDA": 1.169, "PBE0": 1.175, "ωB97M-V": 1.176, "Hartree–Fock": 1.182, "MP2": 1.173, "CCSD(T)": 1.176, "ZBL": 1.276, "Kr–C": 1.182, "Molière": 1.236}, "formulas'_errors_in_%_of_r²SCAN's_distance": {"ZBL": 8.6, "Kr–C": 0.6, "Molière": 5.2}, "of_the_methods_but_Hartree–Fock": {"spread_in_%_of_r²SCAN's_distance": 0.6, "against_ZBL": "all stop the atoms closer together"}}, {"energy_eV": 300, "distance_Å": {"r²SCAN": 0.954, "LDA": 0.951, "PBE0": 0.953, "ωB97M-V": 0.954, "Hartree–Fock": 0.956, "MP2": 0.954, "CCSD(T)": 0.955, "ZBL": 1.005, "Kr–C": 0.946, "Molière": 1.008}, "formulas'_errors_in_%_of_r²SCAN's_distance": {"ZBL": 5.4, "Kr–C": -0.8, "Molière": 5.6}, "of_the_methods_but_Hartree–Fock": {"spread_in_%_of_r²SCAN's_distance": 0.4, "against_ZBL": "all stop the atoms closer together"}}, {"energy_eV": 1000, "distance_Å": {"r²SCAN": 0.72, "LDA": 0.719, "PBE0": 0.72, "ωB97M-V": 0.72, "Hartree–Fock": 0.721, "ZBL": 0.747, "Kr–C": 0.709, "Molière": 0.769}, "formulas'_errors_in_%_of_r²SCAN's_distance": {"ZBL": 3.8, "Kr–C": -1.5, "Molière": 6.8}, "of_the_methods_but_Hartree–Fock": {"spread_in_%_of_r²SCAN's_distance": 0.2, "against_ZBL": "all stop the atoms closer together"}}, {"energy_eV": 3000, "distance_Å": {"r²SCAN": 0.527, "LDA": 0.526, "PBE0": 0.527, "ωB97M-V": 0.527, "Hartree–Fock": 0.527, "ZBL": 0.547, "Kr–C": 0.522, "Molière": 0.567}, "formulas'_errors_in_%_of_r²SCAN's_distance": {"ZBL": 3.7, "Kr–C": -1.0, "Molière": 7.7}, "of_the_methods_but_Hartree–Fock": {"spread_in_%_of_r²SCAN's_distance": 0.1, "against_ZBL": "all stop the atoms closer together"}}]}, "momentum_transfer_cross_section": {"about": "The classical scattering integral of 1 − cos θ over the impact area, at that energy in the centre-of-mass frame, by our own quadrature. A calculated curve counts only where it's positive, so the pair's attraction is left out. The nuclear stopping is the energy that the moving atom loses to one at rest, integrated over the impact area, and so is that area times half its loss in a head-on collision. It's for the elements' mean masses, and leaves out electronic stopping.", "values": [{"energy_eV": 100, "area_Å²": {"r²SCAN": 4.92, "LDA": 4.86, "PBE0": 4.91, "ωB97M-V": 4.92, "Hartree–Fock": 4.98, "MP2": 4.89, "CCSD(T)": 4.93, "ZBL": 5.88, "Kr–C": 4.97, "Molière": 5.36}, "formulas'_errors_in_%_of_r²SCAN's_area": {"ZBL": 19.6, "Kr–C": 1.1, "Molière": 9.1}, "nuclear_stopping": {"Zr on Pt": {"energy_in_the_laboratory_eV": 147, "eV_Å²": {"r²SCAN": 313.0, "ZBL": 375.0}}, "Pt on Zr": {"energy_in_the_laboratory_eV": 314, "eV_Å²": {"r²SCAN": 670.0, "ZBL": 801.0}}}}, {"energy_eV": 300, "area_Å²": {"r²SCAN": 3.32, "LDA": 3.3, "PBE0": 3.31, "ωB97M-V": 3.32, "Hartree–Fock": 3.33, "MP2": 3.31, "CCSD(T)": 3.32, "ZBL": 3.71, "Kr–C": 3.27, "Molière": 3.65}, "formulas'_errors_in_%_of_r²SCAN's_area": {"ZBL": 12.0, "Kr–C": -1.5, "Molière": 10.2}, "nuclear_stopping": {"Zr on Pt": {"energy_in_the_laboratory_eV": 440, "eV_Å²": {"r²SCAN": 634.0, "ZBL": 710.0}}, "Pt on Zr": {"energy_in_the_laboratory_eV": 942, "eV_Å²": {"r²SCAN": 1360.0, "ZBL": 1520.0}}}}, {"energy_eV": 1000, "area_Å²": {"r²SCAN": 1.97, "LDA": 1.96, "PBE0": 1.96, "ωB97M-V": 1.96, "Hartree–Fock": 1.97, "ZBL": 2.12, "Kr–C": 1.9, "Molière": 2.21}, "formulas'_errors_in_%_of_r²SCAN's_area": {"ZBL": 7.6, "Kr–C": -3.2, "Molière": 12.6}, "nuclear_stopping": {"Zr on Pt": {"energy_in_the_laboratory_eV": 1468, "eV_Å²": {"r²SCAN": 1250.0, "ZBL": 1350.0}}, "Pt on Zr": {"energy_in_the_laboratory_eV": 3139, "eV_Å²": {"r²SCAN": 2680.0, "ZBL": 2880.0}}}}, {"energy_eV": 3000, "area_Å²": {"r²SCAN": 1.09, "LDA": 1.09, "PBE0": 1.09, "ωB97M-V": 1.09, "Hartree–Fock": 1.09, "ZBL": 1.17, "Kr–C": 1.07, "Molière": 1.27}, "formulas'_errors_in_%_of_r²SCAN's_area": {"ZBL": 7.4, "Kr–C": -2.5, "Molière": 15.7}, "nuclear_stopping": {"Zr on Pt": {"energy_in_the_laboratory_eV": 4403, "eV_Å²": {"r²SCAN": 2090.0, "ZBL": 2240.0}}, "Pt on Zr": {"energy_in_the_laboratory_eV": 9416, "eV_Å²": {"r²SCAN": 4470.0, "ZBL": 4800.0}}}}]}, "electronic_states": {"about": "In r²SCAN. The screening is the energy as a share of the bare nuclei's repulsion. The spin is the excess of electrons with one spin over those with the other, or 2S. Where S² is well over S(S + 1), the determinant mixes several spin states, and its spin needn't be the true ground state's. Other methods' spins are given where their lowest configuration's differs. A dipole is positive if the second atom's end is. The next configuration's energy is over the lowest's, and is given only where one that was run lies within 1 eV. It has to differ in its numbers of σ, π, δ or φ electrons, or of doubly filled orbitals.", "values": [{"distance_Å": 0.35, "screening": 0.0817, "electrons": "40 σ, 48 π, 24 δ, 6 φ", "spin": 0, "S²": 1.0, "highest_filled_level_eV": -5.01, "dipole_D": -1.2, "spin_in_other_methods": {"LDA": 2, "PBE0": 2, "ωB97M-V": 2, "Hartree–Fock": 2, "MP2": 2, "CCSD(T)": 2}, "next_configuration_eV": 0.69, "starts_tried": 23}, {"distance_Å": 0.4, "screening": 0.0642, "electrons": "42 σ, 48 π, 23 δ, 5 φ", "spin": 2, "S²": 2.01, "highest_filled_level_eV": -2.66, "dipole_D": -5.48, "spin_in_other_methods": {"LDA": 0, "PBE0": 0, "ωB97M-V": 0}, "next_configuration_eV": 0.02, "starts_tried": 21}, {"distance_Å": 0.45, "screening": 0.0506, "electrons": "42 σ, 50 π, 22 δ, 4 φ", "spin": 4, "S²": 6.01, "highest_filled_level_eV": -3.06, "dipole_D": -2.56, "next_configuration_eV": 0.69, "starts_tried": 28}, {"distance_Å": 0.5, "screening": 0.0398, "electrons": "43 σ, 50 π, 21 δ, 4 φ", "spin": 4, "S²": 6.01, "highest_filled_level_eV": -3.28, "dipole_D": -1.9, "next_configuration_eV": 0.13, "starts_tried": 27}, {"distance_Å": 0.6, "screening": 0.0257, "electrons": "43 σ, 50 π, 21 δ, 4 φ", "spin": 4, "S²": 6.01, "highest_filled_level_eV": -2.58, "dipole_D": -3.54, "spin_in_other_methods": {"ωB97M-V": 2, "Hartree–Fock": 2}, "next_configuration_eV": 0.28, "starts_tried": 21}, {"distance_Å": 0.7, "screening": 0.0173, "electrons": "44 σ, 50 π, 20 δ, 4 φ", "spin": 2, "S²": 2.33, "highest_filled_level_eV": -3.56, "dipole_D": -5.15, "spin_in_other_methods": {"Hartree–Fock": 4}, "next_configuration_eV": 0.17, "starts_tried": 24}, {"distance_Å": 0.8, "screening": 0.0118, "electrons": "44 σ, 50 π, 20 δ, 4 φ", "spin": 2, "S²": 2.05, "highest_filled_level_eV": -4.15, "dipole_D": -5.09, "next_configuration_eV": 0.88, "starts_tried": 19}, {"distance_Å": 0.9, "screening": 0.0079, "electrons": "44 σ, 50 π, 20 δ, 4 φ", "spin": 2, "S²": 2.03, "highest_filled_level_eV": -3.93, "dipole_D": -5.07, "next_configuration_eV": 0.92, "starts_tried": 18}, {"distance_Å": 1.0, "screening": 0.00529, "electrons": "44 σ, 50 π, 20 δ, 4 φ", "spin": 2, "S²": 2.02, "highest_filled_level_eV": -3.85, "dipole_D": -5.34, "next_configuration_eV": 0.81, "starts_tried": 16}, {"distance_Å": 1.1, "screening": 0.00355, "electrons": "44 σ, 50 π, 20 δ, 4 φ", "spin": 2, "S²": 2.02, "highest_filled_level_eV": -3.8, "dipole_D": -5.61, "next_configuration_eV": 0.61, "starts_tried": 16}, {"distance_Å": 1.2, "screening": 0.00236, "electrons": "44 σ, 50 π, 20 δ, 4 φ", "spin": 2, "S²": 2.02, "highest_filled_level_eV": -3.72, "dipole_D": -5.78, "next_configuration_eV": 0.32, "starts_tried": 30}, {"distance_Å": 1.3, "screening": 0.00155, "electrons": "45 σ, 49 π, 20 δ, 4 φ", "spin": 2, "S²": 2.01, "highest_filled_level_eV": -3.77, "dipole_D": -2.54, "next_configuration_eV": 0.02, "starts_tried": 31}, {"distance_Å": 1.4, "screening": 0.000975, "electrons": "45 σ, 48 π, 21 δ, 4 φ", "spin": 2, "S²": 2.0, "highest_filled_level_eV": -3.07, "dipole_D": -0.2, "next_configuration_eV": 0.02, "starts_tried": 34}, {"distance_Å": 1.5, "screening": 0.000569, "electrons": "45 σ, 48 π, 21 δ, 4 φ", "spin": 2, "S²": 2.0, "highest_filled_level_eV": -3.21, "dipole_D": -0.43, "next_configuration_eV": 0.2, "starts_tried": 34}, {"distance_Å": 1.6, "screening": 0.000286, "electrons": "45 σ, 48 π, 21 δ, 4 φ", "spin": 2, "S²": 2.01, "highest_filled_level_eV": -3.33, "dipole_D": -0.65, "spin_in_other_methods": {"MP2": 0}, "next_configuration_eV": 0.2, "starts_tried": 32}, {"distance_Å": 1.8, "screening": -4.71e-05, "electrons": "45 σ, 48 π, 21 δ, 4 φ", "spin": 2, "S²": 2.01, "highest_filled_level_eV": -3.54, "dipole_D": -1.17, "spin_in_other_methods": {"MP2": 0}, "next_configuration_eV": 0.19, "starts_tried": 31}, {"distance_Å": 2.0, "screening": -0.000204, "electrons": "45 σ, 48 π, 21 δ, 4 φ", "spin": 2, "S²": 2.01, "highest_filled_level_eV": -3.81, "dipole_D": -1.91, "spin_in_other_methods": {"MP2": 0}, "next_configuration_eV": 0.19, "starts_tried": 31}]}, "convergence_with_the_basis": [{"distance_Å": 0.5, "r²SCAN_eV": {"double_zeta": 3598.5, "triple_zeta": 3575.5, "quadruple_zeta": 3569.1}, "triple_over_quadruple_in_%": 0.2}, {"distance_Å": 1.0, "r²SCAN_eV": {"double_zeta": 239.9, "triple_zeta": 237.8, "quadruple_zeta": 236.2}, "triple_over_quadruple_in_%": 0.7}, {"distance_Å": 1.4, "r²SCAN_eV": {"double_zeta": 31.82, "triple_zeta": 31.3, "quadruple_zeta": 30.98}, "triple_over_quadruple_in_%": 1.0}, {"distance_Å": 1.6, "r²SCAN_eV": {"double_zeta": 8.231, "triple_zeta": 8.041, "quadruple_zeta": 7.895}, "triple_over_quadruple_in_%": 1.8}], "against_VASP": {"about": "How close VASP's PAW files can come. These are other runs than those above: r²SCAN without spin and with Fermi smearing of 0.3 eV, for the pair and its atoms, so that both codes treat spin and occupations alike. The values are free energies. VASP had its PBE-made files, a cubic box of 11 Å and the stated cutoff. Its error is against PySCF with all electrons, and includes those of its frozen cores, its overlapping spheres, its cutoff and its box, and that of PySCF's basis. The box's reached 3.5% in tests with Cs, at 3 eV. VASP's error is given as a percentage only where the all-electron repulsion is over 3 eV. A null is a run that didn't converge or finish, as VASP's may not where its spheres overlap far.", "values": [{"distance_Å": 1.1, "all_electrons_eV": 144.4, "VASP_eV": {"Zr_sv and Pt at 400 eV": 78.39, "Zr_sv and Pt_pv at 400 eV": 138.9, "Zr_sv_GW and Pt_sv_GW at 900 eV": 151.4}, "error_in_%": {"Zr_sv and Pt at 400 eV": -45.7, "Zr_sv and Pt_pv at 400 eV": -3.8, "Zr_sv_GW and Pt_sv_GW at 900 eV": 4.8}}, {"distance_Å": 1.2, "all_electrons_eV": 87.77, "VASP_eV": {"Zr_sv and Pt at 400 eV": 53.05, "Zr_sv and Pt_pv at 400 eV": 88.45, "Zr_sv_GW and Pt_sv_GW at 900 eV": 93.03}, "error_in_%": {"Zr_sv and Pt at 400 eV": -39.6, "Zr_sv and Pt_pv at 400 eV": 0.8, "Zr_sv_GW and Pt_sv_GW at 900 eV": 6.0}}, {"distance_Å": 1.3, "all_electrons_eV": 52.56, "VASP_eV": {"Zr_sv and Pt at 400 eV": 37.97, "Zr_sv and Pt_pv at 400 eV": 54.32, "Zr_sv_GW and Pt_sv_GW at 900 eV": 55.63}, "error_in_%": {"Zr_sv and Pt at 400 eV": -27.8, "Zr_sv and Pt_pv at 400 eV": 3.4, "Zr_sv_GW and Pt_sv_GW at 900 eV": 5.9}}, {"distance_Å": 1.4, "all_electrons_eV": 30.38, "VASP_eV": {"Zr_sv and Pt at 400 eV": 25.45, "Zr_sv and Pt_pv at 400 eV": 31.79, "Zr_sv_GW and Pt_sv_GW at 900 eV": 31.83}, "error_in_%": {"Zr_sv and Pt at 400 eV": -16.3, "Zr_sv and Pt_pv at 400 eV": 4.6, "Zr_sv_GW and Pt_sv_GW at 900 eV": 4.8}}, {"distance_Å": 1.5, "all_electrons_eV": 16.36, "VASP_eV": {"Zr_sv and Pt at 400 eV": 14.9, "Zr_sv and Pt_pv at 400 eV": 17.28, "Zr_sv_GW and Pt_sv_GW at 900 eV": 16.89}, "error_in_%": {"Zr_sv and Pt at 400 eV": -8.9, "Zr_sv and Pt_pv at 400 eV": 5.6, "Zr_sv_GW and Pt_sv_GW at 900 eV": 3.2}}, {"distance_Å": 1.6, "all_electrons_eV": 7.484, "VASP_eV": {"Zr_sv and Pt at 400 eV": 7.235, "Zr_sv and Pt_pv at 400 eV": 8.07, "Zr_sv_GW and Pt_sv_GW at 900 eV": 7.627}, "error_in_%": {"Zr_sv and Pt at 400 eV": -3.3, "Zr_sv and Pt_pv at 400 eV": 7.8, "Zr_sv_GW and Pt_sv_GW at 900 eV": 1.9}}, {"distance_Å": 1.8, "all_electrons_eV": -1.592, "VASP_eV": {"Zr_sv and Pt at 400 eV": -1.384, "Zr_sv and Pt_pv at 400 eV": -1.367, "Zr_sv_GW and Pt_sv_GW at 900 eV": -1.608}}, {"distance_Å": 2.0, "all_electrons_eV": -4.933, "VASP_eV": {"Zr_sv and Pt at 400 eV": -4.81, "Zr_sv and Pt_pv at 400 eV": -4.868, "Zr_sv_GW and Pt_sv_GW at 900 eV": -4.944}}, {"distance_Å": 2.2, "all_electrons_eV": -5.779, "VASP_eV": {"Zr_sv and Pt at 400 eV": -5.729, "Zr_sv and Pt_pv at 400 eV": -5.766, "Zr_sv_GW and Pt_sv_GW at 900 eV": -5.775}}, {"distance_Å": 2.4, "all_electrons_eV": -5.518, "VASP_eV": {"Zr_sv and Pt at 400 eV": -5.494, "Zr_sv and Pt_pv at 400 eV": -5.514, "Zr_sv_GW and Pt_sv_GW at 900 eV": -5.504}}]}, "notes_on_the_results": {"doubts": ["At 1.6, 1.8, 2 Å MP2 is over 1.5 eV and over 10% from CCSD(T), so its second order isn't enough there."]}, "run_times": ["a free atom's levels in PySCF, in r²SCAN and then Hartree–Fock, to choose its frozen core, 2 runs (1 atoms): 7 to 10 s each on 16 vCPUs (AMD EPYC).", "all-electron runs of a free atom in PySCF: a search of its configurations in r²SCAN, and then LDA, PBE0, ωB97M-V, Hartree–Fock, MP2 and CCSD(T), 2 runs (1 atoms): 117 to 421 s each on 16 vCPUs (AMD EPYC).", "all-electron runs of the pair at each distance in PySCF: a search of its configurations in r²SCAN, and then LDA, PBE0, ωB97M-V, Hartree–Fock, MP2 and CCSD(T) (2 atoms): 13,546 s on 32 vCPUs (Intel Xeon).", "a search of the pair's configurations, in all-electron Hartree–Fock in PySCF (2 atoms): 6,428 s on 32 vCPUs (Intel Xeon).", "all-electron runs of a free atom in PySCF, from each high-spin filling of its s and d orbitals: r²SCAN, LDA, PBE0, ωB97M-V, Hartree–Fock, MP2 and CCSD(T), 2 runs (1 atoms): 197 to 360 s each on 16 vCPUs (AMD EPYC, Intel Xeon).", "all-electron r²SCAN single points without spin in PySCF, of the pair and its atoms (2 atoms): 467 s on 16 vCPUs (AMD EPYC)."]}